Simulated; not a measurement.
{"compound": "Ce(C13H32N3Si2)(hmds)2", "formula": "C25H68CeN5Si6", "g_per_mol": 747.5, "ligands_with_charges_guessed_from_their_bond_lengths": {"C13H32N3Si2": "CC(C)N=C([N-]C(C)C)N([Si](C)(C)C)[Si](C)(C)C, bound by 2 N", "hmds": "C[Si](C)(C)[N-][Si](C)(C)C, bound by 1 N"}, "crystal": "The start is a measured structure (at 100 K, Yin et al., 2015, doi:10.1021/jacs.5b05411; COD 4124167). As it's used here, it's in P2_1/c and is made of molecules, with 4 C25H68CeN5Si6 in a primitive cell.", "method": "Plane-wave PAW DFT in VASP 6.6.1, at 520 eV, without spin–orbit coupling. rev-vdW-DF2 relaxed the crystal, with its cell and in its starting symmetry unless a mode at Γ proved clearly unstable, and the free molecule. r²SCAN-D4, r²SCAN+rVV10 and, in all but the dearest crystals, PBE0-D4 are single points on those structures. The compound is taken to stay this crystal and to evaporate whole: melting, other crystal forms, the loss of a ligand and decomposition weren't calculated, so a value doesn't show that it can be sublimed. Each molecule is in a cube that keeps it over 9 Å from its images, with a dipole correction. The crystal's k-mesh is 2×1×1 for its energies, in a primitive cell of 8.8×17.7×25.7 Å, and repeats over at least 10.5 Å for its relaxation. PBE0's exact exchange is cut off at 7 Å in both phases. No larger or smaller molecule was tried in the vapour. Its vibrations weren't calculated, so it has no vapour pressure, and the crystal's stability is untested.", "known_errors": ["In a check against measurements, rev-vdW-DF2 met our marks for enthalpies and temperatures, but missed our mark for changes between like compounds. They're mostly halides, carbonyls, cyclopentadienyls and β-diketonates, with no amide or alkoxide. Some vibrations, single points and gases' shapes were redone after its first scores.", "On 69 measured crystals the enthalpy's mean error was 13% in rev-vdW-DF2, 13% in r²SCAN-D4, 19% in r²SCAN+rVV10 and 11% in PBE0-D4, with biases of +8%, +3%, +17% and +3%. Part of that is the measurements', as two of one compound differ by 13% on average, in the 39 that have several. In rev-vdW-DF2 the change between 92 like pairs was off by 14 kJ/mol (81% of its mean size), with the right sign in 40 of the 53 changes of 10 kJ/mol or more.", "On 29, the kelvins at which a measured pressure is reached were off by 8%, 12%, 8% and 12%, in that order of methods, and the pressures by a mean 1.0, 1.6, 1.0 and 1.7 powers of ten. For the 16 metal-organics, hypothetical packings included, log10 of the calculated pressure over the measured one averaged +1.2, +1.9, +0.1 and +2.4, and 9 M(acac)3's entropies of sublimation were 12 to 20% too high, which r²SCAN+rVV10's high enthalpies offset.", "Hypothetical packings were off by 24% in 25 enthalpies and 15% in 6 temperatures, in rev-vdW-DF2. The worst temperature, ZrBr4's, was off by -44%.", "A second DFT program, our DFT code, repeated 44 early crystals' static energies on the same structures. It differed by a mean 1.5% in r²SCAN+rVV10, but was always lower in rev-vdW-DF2: by 4 to 7% for compounds with carbon, and by up to 18% for halides.", "In small crystals, 680 eV (six tested) or finer grids (five) moved the static energies by 0.6% at most. Another 3 Å on the least vacuum and the mesh's least repeat (eleven) moved them by up to 0.3%, or 2% in SbI3. A larger cell for the vibrations moved six crystals' entropies by up to 1.6%, and their lowest optical modes by up to 7%, but in 39 whose first cell had forces of over 0.04 eV/Å it moved the entropy by up to 6%, and in 17 of those a low mode by 10 to 58%. ", "For a random 30 early molecules of over 35 atoms, a longer search of the gas's shapes, from another seed, gained at most 0.6 kJ/mol (0.3% of the static energy). "], "spin": {"net_unpaired_electrons": "0", "about": "No other spin of the crystal's own molecule was calculated. The 4f shell of Ce is held in the core, and isn't counted."}, "sublimation": [{"change": "Ce(C13H32N3Si2)(hmds)2, crystal → Ce(C13H32N3Si2)(hmds)2, gas", "static_energy_kJ_per_mol": {"rev-vdW-DF2": 165.8, "r²SCAN-D4": 140.9, "r²SCAN+rVV10": 164.2, "PBE0-D4": 136.8, "range": "29.0 kJ/mol, 19% of their mean size"}, "enthalpy_at_298_K_kJ_per_mol_guessed_as_2RT_less": {"rev-vdW-DF2": 160.8, "r²SCAN-D4": 135.9, "r²SCAN+rVV10": 159.3, "PBE0-D4": 131.9, "range": "28.9 kJ/mol, 20% of their mean size"}}], "parts_of_the_first_static_energy_kJ_per_mol": {"parting_the_rigid_molecules_in_rev-vdW-DF2": 180.7, "their_relaxing_in_the_gas_in_rev-vdW-DF2": -14.9, "the_D4_term_of_r²SCAN-D4": 114.6, "the_D4_term_of_PBE0-D4": 176.1}, "in_rev-vdW-DF2": {"mean_bonds_Å": {"measured": {"Ce–N": 2.41}, "relaxed_crystal": {"Ce–N": 2.434}, "gas": {"Ce–N": 2.43}}, "crystal": {"density_g_per_cm3": 1.24, "short_contacts_between_molecules_Å": {"C···H": 2.74, "H···H": 2.21, "C···C": 3.67}, "space_group": "P2_1/c", "hall_symbol": "-P 2ybc", "cell_Å_and_degrees": [8.779, 17.746, 26.919, 90.0, 107.352, 90.0], "fractional_sites": "Ce 0.3148 0.2480 0.3454; Si 0.2802 0.3071 0.1469; Si 0.0053 0.1931 0.1369; Si 0.5426 0.1194 0.4332; Si 0.1871 0.0771 0.3859; Si 0.5599 0.4156 0.3839; Si 0.2952 0.3776 0.4336; N 0.1659 0.2482 0.1756; N 0.1277 0.2825 0.2584; N 0.3404 0.2093 0.2602; N 0.3507 0.1344 0.3945; N 0.4086 0.3608 0.3927; C 0.8442 0.3168 0.2344; C 0.0581 0.4142 0.2674; C 0.3672 0.0716 0.2569; C 0.5978 0.1566 0.2610; C 0.0122 0.3415 0.2357; C 0.4166 0.1482 0.2401; C 0.3592 0.3884 0.1918; C 0.1492 0.3455 0.0833; C 0.4505 0.2567 0.1325; C 0.9348 0.1273 0.1801; C 0.0777 0.1371 0.0890; C 0.8307 0.2512 0.0983; C 0.6384 0.0332 0.4142; C 0.6713 0.2016 0.4248; C 0.5599 0.1132 0.5045; C 0.0167 0.1217 0.3335; C 0.2143 0.9786 0.3633; C 0.1205 0.0669 0.4461; C 0.6509 0.3658 0.3372; C 0.7287 0.4319 0.4456; C 0.4886 0.5116 0.3563; C 0.1881 0.4709 0.4234; C 0.4096 0.3679 0.5047; C 0.2099 0.2460 0.2311; C 0.1296 0.3033 0.4193; H 0.8066 0.2667 0.2098; H 0.7561 0.3619 0.2192; H 0.8417 0.3026 0.2741; H 0.0542 0.4055 0.3076; H 0.9750 0.4603 0.2501; H 0.1800 0.4323 0.2696; H 0.3990 0.0693 0.2997; H 0.4287 0.0249 0.2438; H 0.2376 0.0626 0.2412; H 0.6365 0.2127 0.2524; H 0.6589 0.1138 0.2442; H 0.6375 0.1492 0.3037; H 0.0131 0.3525 0.1953; H 0.3800 0.1507 0.1971; H 0.2636 0.4286 0.1923; H 0.4491 0.4192 0.1786; H 0.4169 0.3698 0.2321; H 0.1025 0.3017 0.0536; H 0.2224 0.3840 0.0677; H 0.0473 0.3781 0.0879; H 0.5427 0.2385 0.1680; H 0.5077 0.2952 0.1113; H 0.4101 0.2066 0.1079; H 0.0138 0.0781 0.1919; H 0.8153 0.1060 0.1587; H 0.9255 0.1553 0.2156; H 0.1266 0.1735 0.0642; H 0.9773 0.1053 0.0630; H 0.1709 0.0963 0.1085; H 0.7994 0.2968 0.1212; H 0.7254 0.2142 0.0846; H 0.8520 0.2767 0.0637; H 0.5700 0.9814 0.4151; H 0.7599 0.0253 0.4409; H 0.6482 0.0391 0.3744; H 0.6757 0.2076 0.3843; H 0.7958 0.1907 0.4484; H 0.6357 0.2561 0.4376; H 0.5098 0.1640 0.5176; H 0.6856 0.1080 0.5285; H 0.4944 0.0641 0.5126; H 0.9726 0.1746 0.3460; H 0.9135 0.0830 0.3227; H 0.0469 0.1331 0.2971; H 0.2488 0.9792 0.3272; H 0.1018 0.9466 0.3558; H 0.3065 0.9473 0.3929; H 0.2141 0.0403 0.4780; H 0.0131 0.0310 0.4381; H 0.0918 0.1218 0.4603; H 0.7395 0.3235 0.3577; H 0.7138 0.4066 0.3193; H 0.5638 0.3366 0.3045; H 0.6901 0.4672 0.4733; H 0.8290 0.4613 0.4371; H 0.7745 0.3784 0.4653; H 0.3889 0.5074 0.3200; H 0.5857 0.5434 0.3478; H 0.4471 0.5453 0.3842; H 0.1108 0.4753 0.4489; H 0.1126 0.4776 0.3828; H 0.2716 0.5189 0.4324; H 0.4611 0.3109 0.5133; H 0.3330 0.3784 0.5299; H 0.5094 0.4084 0.5158; H 0.0479 0.3052 0.3789; H 0.0526 0.3156 0.4441; H 0.1725 0.2449 0.4288"}, "gas": {"Ce(C13H32N3Si2)(hmds)2": {"search": "The learned potential OrbMol-v2 relaxed 40 shaken starts, with any groups turned, and no other isomer tried. DFT relaxed the shape that it has in the crystal's start, and the potential's lowest. They ended within 0.3 kJ/mol.", "ligand_atoms_at_bonding_distance": "Ce has 4 N", "dipole_D": 3.48, "structure_Å": "Ce 0.512 0.436 -0.553; Si -3.533 -0.960 2.787; Si -1.562 -3.375 2.709; Si 1.430 -0.192 -3.757; Si 2.804 -2.075 -1.750; Si -0.777 3.799 -0.437; Si 2.254 3.327 -0.218; N -2.049 -1.744 2.211; N -0.045 -0.474 1.687; N -1.525 -0.862 0.008; N 1.784 -0.754 -2.174; N 0.631 2.809 -0.432; C 1.639 -0.936 3.423; C 0.410 1.250 3.372; C -1.909 -2.525 -1.755; C -3.613 -0.744 -1.294; C 0.308 -0.254 3.086; C -2.550 -1.653 -0.667; C -3.405 0.882 2.457; C -3.688 -1.228 4.643; C -5.103 -1.628 1.992; C -0.269 -4.008 1.506; C -3.059 -4.512 2.636; C -0.879 -3.462 4.461; C 0.913 -1.552 -4.958; C -0.046 1.005 -3.594; C 2.836 0.780 -4.552; C 3.106 -2.013 0.118; C 2.030 -3.755 -2.127; C 4.487 -2.009 -2.604; C -2.229 2.759 -1.064; C -0.617 5.301 -1.570; C -1.248 4.421 1.283; C 2.509 4.464 1.266; C 2.989 4.176 -1.732; C -1.208 -1.028 1.304; C 3.292 1.757 0.093; H 1.613 -2.013 3.201; H 1.883 -0.806 4.490; H 2.459 -0.493 2.833; H 1.193 1.710 2.745; H 0.668 1.434 4.427; H -0.535 1.765 3.149; H -1.410 -1.895 -2.511; H -2.668 -3.136 -2.269; H -1.148 -3.197 -1.333; H -4.073 -0.080 -0.547; H -4.409 -1.343 -1.765; H -3.163 -0.106 -2.073; H -0.482 -0.680 3.734; H -3.042 -2.318 0.068; H -2.646 1.353 3.101; H -4.372 1.363 2.679; H -3.151 1.108 1.411; H -3.844 -2.284 4.914; H -4.562 -0.665 5.013; H -2.801 -0.863 5.183; H -5.138 -1.458 0.907; H -5.973 -1.113 2.436; H -5.232 -2.706 2.171; H -0.706 -4.205 0.515; H 0.146 -4.959 1.881; H 0.567 -3.306 1.376; H -3.836 -4.250 3.371; H -2.736 -5.543 2.859; H -3.520 -4.515 1.636; H 0.043 -2.877 4.590; H -0.640 -4.513 4.698; H -1.608 -3.114 5.208; H 1.748 -2.244 -5.158; H 0.601 -1.125 -5.926; H 0.075 -2.148 -4.563; H -0.950 0.528 -3.165; H -0.348 1.353 -4.596; H 0.185 1.920 -3.016; H 3.174 1.599 -3.897; H 2.530 1.222 -5.515; H 3.706 0.131 -4.744; H 3.787 -1.193 0.401; H 3.562 -2.954 0.468; H 2.173 -1.889 0.698; H 1.095 -3.896 -1.561; H 2.715 -4.575 -1.848; H 1.792 -3.865 -3.196; H 4.392 -2.139 -3.695; H 5.151 -2.807 -2.233; H 4.986 -1.042 -2.426; H -2.167 2.571 -2.149; H -3.185 3.275 -0.874; H -2.302 1.779 -0.558; H 0.150 6.003 -1.205; H -1.569 5.854 -1.631; H -0.334 5.001 -2.593; H -1.466 3.580 1.961; H -2.149 5.056 1.238; H -0.440 5.015 1.738; H 3.580 4.682 1.415; H 2.120 4.016 2.195; H 1.994 5.428 1.121; H 2.878 3.550 -2.632; H 4.063 4.387 -1.597; H 2.483 5.134 -1.932; H 2.968 1.188 0.988; H 4.338 2.042 0.291; H 3.328 1.069 -0.774"}}}, "run_times": ["r²SCAN single point on a molecule, to choose its spin, in VASP (105 atoms): 100 s on 32 vCPUs (AMD EPYC).", "rev-vdW-DF2 relaxation of a crystal and its cell in VASP, 2 runs (420 atoms): 3,705 to 11,074 s each on 32 vCPUs (AMD EPYC, Intel Xeon).", "single points on a crystal, up to r²SCAN+rVV10, in VASP (420 atoms): 2,042 s on 32 vCPUs (Intel Xeon).", "single points on a crystal, up to PBE0, in VASP (420 atoms): 5,403 s on 32 vCPUs (AMD EPYC).", "rev-vdW-DF2 single point on a molecule in its crystal's shape, in VASP (105 atoms): 296 s on 32 vCPUs (AMD EPYC).", "a search of a molecule's shapes, with the learned potential OrbMol-v2 (105 atoms): 483 s on 8 vCPUs (Intel Xeon).", "rev-vdW-DF2 relaxation of a molecule in VASP, 2 runs (105 atoms): 1,753 to 2,571 s each on 32 vCPUs (AMD EPYC, Intel Xeon).", "single points on a molecule, up to r²SCAN+rVV10, in VASP (105 atoms): 883 s on 32 vCPUs (AMD EPYC).", "single points on a molecule, up to PBE0, in VASP (105 atoms): 2,223 s on 32 vCPUs (Intel Xeon)."]}